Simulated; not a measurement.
{"material": "amorphous Al₀.₈Si₀.₂O₁.₆ on GaN", "family": "amorphous insulators on GaN and silicon carbide", "design": {"channel": "GaN", "host": "Al", "guest": "Si", "share": 0.2, "nitrogen": 0}, "what": "one cell of amorphous Al₀.₈Si₀.₂O₁.₆", "formula": "Al36O72Si9", "method": "Quenched from the melt with the learned potential PET-MAD, which also gave the vibrations, and relaxed with its cell in r²SCAN (our DFT code). The gap with vibrations is from one snapshot, so its difference from the gap at rest is noisy. A gap is at Γ. It passes over one filled level for every 20 anions, and up to as many empty ones that are spread over fewer than ten atoms. Our DFT code is version 0.2.0, and VASP is version 6.6.1, in our patched build r10. PET-MAD gives forces in two ways, as the gradient of its energy and by a quicker direct prediction, which needn't agree with it. This cell was quenched with the gradient, and the glasses in the method's own check against measurements with the direct forces. The optical permittivity is from r²SCAN in VASP.", "check_against_measurements": {"summary": "Barriers for holes were compared with 18 photoemission values from three groups, mostly of simple oxides on GaN. A change of insulator within one group's values was 0.63 eV off, against 1.03 eV for predicting no change, but among the metal oxides alone it was hardly better than predicting no change. Barriers for electrons failed the same check (1.6 eV off, no better than no change), and oxynitrides, the interface's own dipole and the other properties are unchecked.", "properties": {"barrier for holes": {"bar": "missed, with an error in a change of 0.63 eV, where 0.5 was allowed and predicting no change gives 1.03", "least_change_taken_as_resolved": "0.65 eV"}}, "failed": {"barrier for electrons": "an error in a change of 1.63 eV, against a bar of 0.50 and 1.60 for predicting no change"}}, "known_limit": "Against 12 measured cases on GaN and SiC, ten of this method's conduction edges were within about 0.8 eV, as often high as low. MgO's was about 3 eV too low, and that of an oxide of Al and Ti 1.5 eV too high. So a change in the barrier for electrons between insulators was no better than predicting none.", "caveats": ["By our own rule, a cell is partly crystallised if its cations' strongest Bragg peak is over half a perfect crystal's. Glassy ones have 0.15 to 0.4 of it, and some lie between.", "The hybrid's gaps of these glasses can miss those of real films by about 2 eV either way. Silica's is 9.9 eV against a measured 8.9 (Afanas'ev and Stesmans, 2000), and MgO's barriers on GaN are 2.3 eV for holes and 0.1 for electrons, against a measured 1.2 and 2.8 (Supardan and colleagues, 2019)."], "quench_ps": 13.8, "partly_crystallised": false, "density_g_cm3": 2.683, "optical_permittivity_zz": 2.466, "gap_ev": {"r2scan": 4.769, "hse06": 5.86, "dielectric_dependent_pbe0": 8.199, "dielectric_dependent_pbe0_with_vibrations": 7.726}, "cations": {"Al": {"anions_around": 4.417, "median_bond_angstrom": 1.802}, "Si": {"anions_around": 4.0, "median_bond_angstrom": 1.614}}, "largest_force_left_ev_angstrom": 0.023, "structure_from_learned_potential": {"lattice_angstrom": [[11.388, 0.0, 0.0], [0.0, 11.388, 0.0], [0.0, 0.0, 11.388]], "sites_fractional": [["O", 0.7431, 0.3702, 0.2576], ["O", 0.0719, 0.0693, 0.8884], ["O", 0.384, 0.3458, 0.5383], ["O", 0.8307, 0.145, 0.9324], ["O", 0.6553, 0.1804, 0.3728], ["O", 0.3395, 0.4515, 0.0197], ["O", 0.3243, 0.0705, 0.8944], ["Al", 0.5442, 0.6546, 0.5366], ["O", 0.343, 0.4668, 0.2758], ["O", 0.838, 0.6772, 0.3761], ["O", 0.4765, 0.9424, 0.0156], ["O", 0.6667, 0.9532, 0.7249], ["O", 0.9395, 0.3859, 0.9306], ["O", 0.5218, 0.5214, 0.6128], ["Al", 0.7964, 0.5754, 0.6779], ["O", 0.6831, 0.6117, 0.2288], ["Al", 0.0562, 0.7221, 0.6546], ["Al", 0.2898, 0.1517, 0.3098], ["O", 0.2173, 0.6757, 0.6236], ["Si", 0.7028, 0.3117, 0.3747], ["O", 0.0858, 0.8787, 0.6921], ["Al", 0.9384, 0.3918, 0.5243], ["Si", 0.5112, 0.3993, 0.5472], ["Al", 0.8478, 0.8381, 0.0041], ["Al", 0.7602, 0.2841, 0.6436], ["O", 0.4823, 0.389, 0.868], ["Al", 0.0125, 0.9422, 0.815], ["O", 0.9352, 0.0517, 0.5675], ["O", 0.6248, 0.5326, 0.0105], ["Al", 0.7313, 0.0229, 0.8639], ["Al", 0.9505, 0.8963, 0.2026], ["Al", 0.2554, 0.4834, 0.1454], ["O", 0.0328, 0.2703, 0.529], ["O", 0.2545, 0.7595, 0.3794], ["Si", 0.0074, 0.1659, 0.6188], ["Si", 0.5521, 0.1081, 0.3067], ["Al", 0.494, 0.4496, 0.0144], ["O", 0.901, 0.941, 0.3321], ["O", 0.7176, 0.9268, 0.9847], ["O", 0.5429, 0.3969, 0.1532], ["Al", 0.9696, 0.6783, 0.8795], ["O", 0.9198, 0.2256, 0.7169], ["Al", 0.1894, 0.8908, 0.3255], ["O", 0.5646, 0.0932, 0.8552], ["O", 0.5674, 0.7275, 0.8501], ["Al", 0.3133, 0.3746, 0.8668], ["O", 0.4465, 0.1086, 0.6226], ["O", 0.8119, 0.6971, 0.9317], ["O", 0.7042, 0.6554, 0.5807], ["Al", 0.6743, 0.6358, 0.9038], ["Al", 0.3304, 0.2219, 0.6082], ["Al", 0.8459, 0.6397, 0.2213], ["Al", 0.3228, 0.7464, 0.5272], ["O", 0.4638, 0.7535, 0.6294], ["O", 0.0063, 0.6194, 0.2586], ["O", 0.6357, 0.8304, 0.1918], ["O", 0.5997, 0.3271, 0.6342], ["Al", 0.6081, 0.4059, 0.777], ["O", 0.2076, 0.2704, 0.9573], ["O", 0.2325, 0.2438, 0.1998], ["Al", 0.9527, 0.9173, 0.4697], ["Al", 0.2063, 0.1501, 0.8477], ["O", 0.0097, 0.5133, 0.4818], ["O", 0.0289, 0.1982, 0.0937], ["O", 0.1097, 0.6662, 0.8021], ["O", 0.5952, 0.0693, 0.1815], ["Al", 0.3398, 0.6395, 0.3079], ["Al", 0.4618, 0.3682, 0.2816], ["O", 0.9226, 0.9728, 0.0749], ["O", 0.983, 0.8299, 0.9145], ["O", 0.6066, 0.7415, 0.4061], ["O", 0.0106, 0.7579, 0.5081], ["O", 0.262, 0.4917, 0.7848], ["Si", 0.1466, 0.2711, 0.0912], ["O", 0.408, 0.6341, 0.4532], ["Al", 0.975, 0.4733, 0.0482], ["O", 0.2313, 0.6304, 0.1793], ["Al", 0.1657, 0.9673, 0.5893], ["O", 0.3426, 0.7067, 0.8184], ["O", 0.8679, 0.9815, 0.7809], ["Si", 0.4609, 0.7747, 0.774], ["O", 0.6934, 0.5358, 0.7877], ["O", 0.7235, 0.306, 0.8017], ["O", 0.0333, 0.6176, 0.0179], ["Si", 0.5902, 0.7191, 0.2607], ["O", 0.9184, 0.6626, 0.7214], ["Al", 0.6039, 0.9428, 0.0966], ["O", 0.1069, 0.9515, 0.4483], ["O", 0.5042, 0.0111, 0.3975], ["Al", 0.7493, 0.7551, 0.4719], ["O", 0.4395, 0.9139, 0.7866], ["Al", 0.3936, 0.0247, 0.4983], ["O", 0.1147, 0.4136, 0.1128], ["O", 0.7986, 0.3164, 0.4789], ["O", 0.2786, 0.0048, 0.2862], ["O", 0.7133, 0.1341, 0.6287], ["O", 0.809, 0.8796, 0.5358], ["O", 0.8445, 0.4319, 0.6439], ["Al", 0.9852, 0.6405, 0.4106], ["Al", 0.8623, 0.2792, 0.8585], ["Al", 0.7951, 0.9947, 0.6399], ["Al", 0.0911, 0.6893, 0.1511], ["O", 0.2844, 0.257, 0.7538], ["Al", 0.5795, 0.0785, 0.6959], ["O", 0.8454, 0.5127, 0.1232], ["O", 0.5698, 0.39, 0.4088], ["Si", 0.2407, 0.6268, 0.7627], ["O", 0.135, 0.1059, 0.6653], ["O", 0.876, 0.7713, 0.1437], ["O", 0.2875, 0.1425, 0.4738], ["Si", 0.4481, 0.0066, 0.8962], ["Al", 0.9617, 0.0988, 0.0036], ["O", 0.0976, 0.8387, 0.2059], ["O", 0.4409, 0.2111, 0.2956], ["Al", 0.6915, 0.4741, 0.1515], ["O", 0.3079, 0.9091, 0.5575], ["O", 0.462, 0.6786, 0.2257]]}, "structure_after_r2scan": {"lattice_angstrom": [[11.275, -0.023, -0.021], [-0.023, 11.563, -0.073], [-0.021, -0.073, 11.282]], "sites_fractional": [["O", 0.7467, 0.3756, 0.2569], ["O", 0.0688, 0.0694, 0.8904], ["O", 0.3836, 0.3443, 0.5359], ["O", 0.8259, 0.143, 0.9347], ["O", 0.6601, 0.1843, 0.3668], ["O", 0.3366, 0.4498, 0.0183], ["O", 0.3209, 0.0715, 0.8905], ["Al", 0.5446, 0.6524, 0.5366], ["O", 0.3436, 0.4645, 0.2758], ["O", 0.8388, 0.6801, 0.376], ["O", 0.4705, 0.9435, 0.0177], ["O", 0.6621, 0.9577, 0.721], ["O", 0.9399, 0.3814, 0.9338], ["O", 0.5216, 0.5207, 0.61], ["Al", 0.7982, 0.5734, 0.6776], ["O", 0.683, 0.6135, 0.2277], ["Al", 0.0584, 0.7246, 0.6566], ["Al", 0.29, 0.1496, 0.3068], ["O", 0.2196, 0.6778, 0.624], ["Si", 0.7066, 0.314, 0.3723], ["O", 0.087, 0.8798, 0.6944], ["Al", 0.9425, 0.3916, 0.5266], ["Si", 0.5114, 0.3992, 0.545], ["Al", 0.8459, 0.837, 0.0031], ["Al", 0.7619, 0.2849, 0.6439], ["O", 0.4799, 0.3886, 0.865], ["Al", 0.011, 0.9418, 0.8175], ["O", 0.9357, 0.0524, 0.5676], ["O", 0.6217, 0.5331, 0.0095], ["Al", 0.7284, 0.0207, 0.8649], ["Al", 0.9518, 0.8956, 0.2022], ["Al", 0.2542, 0.4822, 0.1465], ["O", 0.0359, 0.2704, 0.533], ["O", 0.2577, 0.7619, 0.379], ["Si", 0.0081, 0.1658, 0.62], ["Si", 0.5549, 0.1099, 0.3045], ["Al", 0.4922, 0.4475, 0.0128], ["O", 0.9019, 0.9422, 0.3319], ["O", 0.715, 0.9238, 0.9836], ["O", 0.5436, 0.3951, 0.1509], ["Al", 0.9709, 0.6789, 0.8807], ["O", 0.9199, 0.2249, 0.7194], ["Al", 0.1924, 0.8904, 0.3258], ["O", 0.5622, 0.0907, 0.8582], ["O", 0.5735, 0.7319, 0.8501], ["Al", 0.3085, 0.3755, 0.8643], ["O", 0.4443, 0.1119, 0.6238], ["O", 0.8124, 0.6956, 0.9323], ["O", 0.7061, 0.6537, 0.5805], ["Al", 0.6737, 0.6348, 0.9041], ["Al", 0.3286, 0.2235, 0.6062], ["Al", 0.8466, 0.6421, 0.2198], ["Al", 0.3257, 0.7488, 0.5275], ["O", 0.4658, 0.753, 0.6298], ["O", 0.0075, 0.6207, 0.2588], ["O", 0.6329, 0.8296, 0.1912], ["O", 0.601, 0.3292, 0.6324], ["Al", 0.6087, 0.406, 0.777], ["O", 0.2023, 0.2704, 0.9561], ["O", 0.2314, 0.2412, 0.1989], ["Al", 0.9534, 0.9169, 0.4701], ["Al", 0.2027, 0.1512, 0.8448], ["O", 0.0082, 0.5139, 0.4818], ["O", 0.0237, 0.1989, 0.0972], ["O", 0.1133, 0.671, 0.8049], ["O", 0.5983, 0.0675, 0.1793], ["Al", 0.3396, 0.6391, 0.308], ["Al", 0.4611, 0.3654, 0.2792], ["O", 0.9224, 0.9714, 0.0749], ["O", 0.982, 0.8291, 0.9139], ["O", 0.606, 0.7417, 0.4068], ["O", 0.0122, 0.7582, 0.5092], ["O", 0.2564, 0.4914, 0.7826], ["Si", 0.1427, 0.2712, 0.0915], ["O", 0.4071, 0.6336, 0.4532], ["Al", 0.9753, 0.4739, 0.0482], ["O", 0.2321, 0.6275, 0.1802], ["Al", 0.1677, 0.9666, 0.5926], ["O", 0.3489, 0.6995, 0.8212], ["O", 0.8657, 0.9804, 0.7815], ["Si", 0.4629, 0.7742, 0.7758], ["O", 0.6925, 0.5354, 0.7866], ["O", 0.723, 0.3072, 0.8038], ["O", 0.035, 0.6158, 0.0176], ["Si", 0.5895, 0.7192, 0.2599], ["O", 0.9206, 0.661, 0.7213], ["Al", 0.6012, 0.9402, 0.0965], ["O", 0.1088, 0.9501, 0.4499], ["O", 0.5085, 0.0166, 0.3984], ["Al", 0.7497, 0.7551, 0.4744], ["O", 0.4343, 0.9099, 0.789], ["Al", 0.3937, 0.0272, 0.4967], ["O", 0.1128, 0.4121, 0.116], ["O", 0.8025, 0.3159, 0.4785], ["O", 0.281, 0.0037, 0.2857], ["O", 0.7138, 0.1369, 0.6296], ["O", 0.8094, 0.88, 0.537], ["O", 0.8465, 0.4314, 0.6461], ["Al", 0.986, 0.6402, 0.4122], ["Al", 0.8607, 0.2754, 0.8626], ["Al", 0.7935, 0.9973, 0.6389], ["Al", 0.0931, 0.6891, 0.1515], ["O", 0.2815, 0.2591, 0.7525], ["Al", 0.5786, 0.0839, 0.6968], ["O", 0.8451, 0.5161, 0.1212], ["O", 0.571, 0.3887, 0.4065], ["Si", 0.2423, 0.6259, 0.7627], ["O", 0.1362, 0.1052, 0.6676], ["O", 0.8767, 0.7719, 0.1433], ["O", 0.2871, 0.1428, 0.4712], ["Si", 0.4437, 0.0056, 0.8966], ["Al", 0.9581, 0.0978, 0.0069], ["O", 0.0995, 0.8371, 0.2056], ["O", 0.4423, 0.21, 0.2922], ["Al", 0.6915, 0.4761, 0.1509], ["O", 0.311, 0.9111, 0.5572], ["O", 0.461, 0.6767, 0.2236]]}, "run_times": ["r²SCAN and HSE06 on the channel's crystal in our DFT code (4 atoms): 11 s on 16 vCPUs (Intel Xeon).", "melt and quench of the insulator on the channel with PET-MAD, 10 runs (307 atoms): 1,272 to 2,550 s each on 16 vCPUs (AMD EPYC).", "r²SCAN relaxation of the stack in our DFT code, 10 runs (397 atoms): 247 to 591 s each on 16 vCPUs (AMD EPYC, Intel Xeon).", "melt, quench and vibrations of the glass with PET-MAD, on its energy's gradient, 6 runs (117 atoms): 5,749 to 5,872 s each on 4 vCPUs (AMD EPYC).", "r²SCAN relaxation of the glass in our DFT code, 6 runs (117 atoms): 71 to 146 s each on 16 vCPUs (AMD EPYC).", "levels of the glass in our DFT code, once with HSE06 and twice with dielectric-dependent PBE0, 6 runs (117 atoms): 137 to 496 s each on 16 vCPUs (AMD EPYC, Intel Xeon)."]}